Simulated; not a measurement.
{"formula": "Ta2GaC", "space_group": "P6_3/mmc", "property": "dilute substitutional solute", "of": {"solute": "Bi"}, "method": {"name": "r²SCAN supercell, relaxed in a fixed cell and corrected for its strain", "program": "dft", "known_error": "In pure non-magnetic metals, plain r²SCAN missed 22 measured heats of solution by 0.13 eV on average and up to 0.5, 32 changes of volume by 0.6 Å³ and up to 3.8, with transition metals' the worst, and 18 bindings with a vacancy by 0.07 eV and up to 0.2, and all three heats at saturation were 0.3 to 0.7 eV too high; no compound was checked."}, "notes": ["One atom of Bi took the place of one of Ga or Ta or C in a supercell of 72 atoms that repeats every 9.3 Å, and the atoms were relaxed in the fixed cell. Each of three unlike sites was calculated.", "The values leave out spin–orbit coupling."], "caution": "Some of these results are doubtful; see the notes after them.", "structure": {"cell": {"a": 3.105, "c": 13.572}, "sites": [["Ta", "4f", "1/3", "2/3", 0.5909], ["Ga", "2c", "1/3", "2/3", 0.25], ["C", "2a", 0, 0, 0]], "relaxed_in": "r²SCAN", "starting_structure": "a calculated one from the Materials Project"}, "values": {"replaces": "Ga", "heat_of_solution_from_its_element_eV": 1.99, "chemical_potential_of_the_replaced_atom_for_that_heat_from_its_element_eV": -0.21, "heat_of_solution_at_saturation_eV": 1.99, "change_of_volume_Å3_per_solute_atom": 9.0}, "ground_state": {"method": "r²SCAN", "program": "dft", "energy_above_hull_meV_per_atom": 0, "magnetic_order": "none"}, "notes_on_the_results": {"notes": ["Its heat of solution on Ga is 1.99 eV, counted from rhombohedral Bi (space group R-3m). That is for the growth of the host that favours the solute most, with a chemical potential, counted from the element at 0 K, of −0.21 eV for Ga, in equilibrium with solid Ta₂C from the Materials Project. The heat would be 4.31 eV on Ta and 9.73 eV on C, in the growth that favours each. So those differences needn't be site preferences. The Bi prefers the site of Ga to that of Ta by 2.56 eV where the host is grown poorest in Ga or C, and the site of Ga to that of Ta by 2.15 eV where it is poorest in Ta. None of the compounds of Bi that were calculated would form first in that growth, so the heat at saturation is the same. The higher the heat at saturation, the less dissolves.", "With the Bi on Ga, relaxing moves the nearest atoms: 6 Ta by 0.05 Å outwards; 6 Ga by 0.11 Å outwards. The Bi stays on the site, and as nearest neighbours has 6 Ta at 2.86 Å and 6 Ga at 3.21 Å. By the cell's stress and the host's bulk modulus, each atom of Bi would swell the crystal by 9.0 Å³, or 63% of a mean atom's volume. For the fixed cell's strain, 0.04 eV has been taken off its energy there. For a large misfit, larger cells changed the heats by up to 0.2 eV in our three tests, and may change them by more. This state has no moments, and no run started with one on the solute.", "On Ta the Bi would change the volume by +11.8 Å³, ends 0.94 Å off the site, and has 3 Ga at 2.71 Å and 3 C at 2.89 Å. On C it would change the volume by +26.2 Å³, and has 6 Ta at 2.57 Å.", "No site between the atoms was calculated. Each cell was relaxed again after the Bi had been pushed 0.3 Å off its place, so that no symmetry could hold it. That gained no more than 0.02 eV. A lower form may still have been missed. Zero-point motion and the entropy of vibrations are left out."]}, "run_times": {"this_property": ["Choice of a supercell: 2 s on 16 vCPUs (AMD EPYC).", "r²SCAN single point, 3 runs (8 atoms, 2,205 k-points): 11 to 18 s each on 4 vCPUs (Intel Xeon), summing to 44 s.", "r²SCAN relaxation in a fixed cell, 9 runs (72 atoms, 18 k-points): from 28 s (4 steps) to 96 s (7 steps) on 16 vCPUs (AMD EPYC), summing to 7.2 min.", "r²SCAN single point, 6 runs (72 atoms): from 36 s (18 k-points, spin-polarised) to 2.6 min (245 k-points) on 16 vCPUs (AMD EPYC), summing to 7.7 min.", "Together these used 4.0 vCPU-hours.", "Its runs, timed or not, include those on the perfect crystal, but not any shared ones behind its elements' energies and its competing phases."]}}